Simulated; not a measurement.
{"formula": "Cs4HfTe4", "space_group": "I-42m", "property": "effective masses", "method": {"name": "r²SCAN+rVV10 without spin–orbit coupling or phonons, as the bare bands' conductivity masses, averaged over each edge's carriers at 300 K", "program": "The DFT code and BoltzTraP2 26.3.1", "known_error": "We have no test on bands as narrow as its holes', whose masses depend strongly on the functional, and whose real carriers often hop as small polarons, while in our tests the electrons' masses of 12 semiconductors were 8% off HSE06's."}, "notes": ["A carrier's mass is the harmonic mean over directions.", "The distance to the next band is the least at one k-point, among the states within 0.1 eV of the edge.", "Spin–orbit coupling on its heavy atoms can change the masses markedly.", "Spin–orbit coupling splits a degenerate valence top, and can make the holes' density-of-states mass lighter.", "Coordinates of k are in the reciprocal axes of the conventional cell.", "The remaining notes are on the crystal's structure and ground state.", "The gap in r²SCAN+rVV10 is typically 20 to 30% too narrow, by our tests.", "With spin–orbit coupling a gap in r²SCAN+rVV10 is usually too narrow, so it needn't be nearer the real one than the gap without."], "structure": {"cell": {"a": 7.672, "c": 15.241}, "sites": [["Cs", "8i", 0.1961, 0.1961, 0.3574], ["Hf", "2a", 0, 0, 0], ["Te", "8i", 0.203, 0.203, 0.1049]], "relaxed_in": "r²SCAN+rVV10", "starting_structure": "a calculated one from the Alexandria database"}, "values": {"electron_mass_mₑ": 1.1, "electron_masses_by_direction_mₑ": {"in the ab plane": 1.0, "along c": 1.1}, "electron_density_of_states_mass_mₑ": 0.97, "effective_density_of_conduction_states_at_300_K_per_cm3": 2.4e+19, "conduction_bottom_at": "zone-boundary point k = (0, 0, 1)", "distance_to_the_next_conduction_band_eV": 0.14, "hole_mass_mₑ": 3.2, "hole_masses_by_direction_mₑ": {"in the ab plane": 4.1, "along c": 2.2}, "hole_density_of_states_mass_mₑ": 4.4, "effective_density_of_valence_states_at_300_K_per_cm3": 2.3e+20, "valence_top_at": "zone-boundary point k = (0, 0, 1)", "distance_to_the_next_valence_band_eV": 0.0}, "ground_state": {"method": "r²SCAN+rVV10", "program": "dft", "energy_above_hull_meV_per_atom": 32, "magnetic_order": "none"}, "notes_on_the_results": {"notes": ["Two bands meet at the valence top, to within 5 meV.", "The remaining notes are on the crystal's structure and ground state.", "The crystal lies 32 meV per atom above another structure of this formula, one built by analogy with a form of Cs₄HfO₄, in space group P2_1/c."]}, "run_times": {"this_property": ["r²SCAN+rVV10 single point with band energies, 2 runs (9 atoms, 3×3×3 k-mesh): 21 s (bands at 20 k-points) and 33 s (bands at 24 k-points) on 4 vCPUs (Intel Xeon).", "r²SCAN+rVV10 single point with band energies, 3 runs (9 atoms, 3×3×3 k-mesh): from 10 s (bands at 117 k-points) to 66 s (bands at 320 k-points) on 16 vCPUs, summing to 97 s.", "BoltzTraP2, band interpolation and Boltzmann transport (9 atoms, 7 bands, 137 irreducible k-points): 5 s on 4 vCPUs (AMD EPYC).", "Together these used 30 vCPU-minutes."]}}